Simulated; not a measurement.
{"formula": "In7AlP8", "space_group": "F-43m", "property": "point defect", "of": {"defect": "Mg on Al's site"}, "method": {"name": "r²SCAN+rVV10 supercell at one k-point, searched from several starting structures in PBEsol, corrected for its size, and set against HSE06's band edges", "program": "VASP 6.6.1, with our DFT code for the band edges and the permittivity, and pydefect 0.10.1 for the correction", "known_error": "Twenty-four acceptors' levels were 0.26 eV from measured ones on average, and mostly too deep; formation energies were 0.5 eV off for Schottky and Frenkel pairs, nearly all in halides, and a like calculation of neutral oxygen vacancies was 0.8 eV off."}, "notes": ["Charges from +1 to −1 were calculated, in a supercell of 64 atoms whose images lie 11.7 Å apart. There, at one mean-value k-point, away from Γ, VASP relaxed seven defect structures with PBEsol, and then, with r²SCAN+rVV10, the best at each charge that the defect held. A relaxation stops, often at its first step in the second functional, once it is predicted to gain under 4 meV more in the first or 8 meV in the second, and that gain is counted. One that runs out of steps may have up to 50 meV left. The size correction (after Kumagai and Oba) uses a static permittivity of 12.0.", "Only the nearest neighbours are listed, so longer bonds may be left out.", "The remaining notes are on the crystal's structure and ground state.", "The gap in r²SCAN+rVV10 is typically 20 to 30% too narrow, by our tests."], "caution": "Some of these results are doubtful; see the notes after them.", "structure": {"cell": {"a": 11.663}, "sites": [["In", "4a", 0, 0, 0], ["In", "24g", 0.0006, 0.25, 0.25], ["Al", "4b", 0.5, 0.5, 0.5], ["P", "16e", 0.3806, 0.3806, 0.3806], ["P", "16e", 0.875, 0.875, 0.875]], "relaxed_in": "r²SCAN+rVV10", "starting_structure": "an ordered model of a disordered alloy, made by putting other elements into a structure from the Materials Project or the Crystallography Open Database and relaxing it with the learned potential PET-OMat"}, "values": {"host_band_gap_eV": 1.7, "stable_charges": [0, -1], "transition_levels": [{"charges": "0/-1", "above_valence_band_eV": 0.06, "below_conduction_band_eV": 1.64, "kind": "shallow acceptor"}], "formation_energy_with_fermi_level_at_valence_band_top_eV": {"0": 0.95, "-1": 1.01}, "formation_energy_with_fermi_level_in_mid_gap_eV": 0.16, "growth_for_these_energies": {"favours_the_defect": "most", "chemical_potentials_from_elements_at_0_K_eV": {"Mg": -1.23, "Al": -1.27}, "in_equilibrium_with": ["the phases into which the crystal would decompose, in its place", "solid InP from the Materials Project", "solid Mg₃P₂ from the Materials Project", "solid MgP₄ from the Materials Project"]}}, "ground_state": {"method": "r²SCAN+rVV10", "program": "our DFT code", "energy_above_hull_meV_per_atom": 9, "magnetic_order": "none"}, "notes_on_the_results": {"notes": ["Aligned by the mean electrostatic potential, HSE06's valence-band top lies 0.24 eV below r²SCAN+rVV10's, and its conduction-band bottom 0.11 eV above r²SCAN+rVV10's, whose gap is 1.35 eV with the supercell's settings. Unless it is said below, a deep level stays put while those edges move, so its depth changes by that edge's shift.", "The level (0/−1) is shallow: no deeper state of its hole was found by a search that began in PBEsol, and a hydrogen-like model with a calculated band mass of 0.64 free-electron masses binds it by roughly 0.061 eV.", "At a charge of −1, it has 4 P at 2.53 Å, where Al had 4 P at 2.41 Å.", "These energies put the crystal 9 meV per atom above its competing phases of other formulas, which is within the functional's error, so it is taken as level with them, which narrows the chemical potentials' range or fixes them.", "With the Fermi level at the valence-band top, the formation energy is 1.98 eV at a charge of +1. By these runs that charge is never stable, and in a larger cell the defect may not keep it.", "With the Fermi level less than 0.69 eV below the conduction-band bottom its energy is below zero, so it would form until it had pushed the Fermi level back."]}, "run_times": {"this_property": ["Our DFT code, r²SCAN single point, 2 runs (16 atoms): 6 s (3×3×3 k-mesh) and 10 s (5×5×5 k-mesh) on 4 vCPUs (AMD EPYC).", "Our DFT code, r²SCAN single point with band energies, 3 runs (16 atoms): from 11 s (3×3×3 k-mesh, bands at 2 k-points) to 17 s (4×4×4 k-mesh, bands at 4 k-points) on 4 vCPUs (AMD EPYC), summing to 42 s.", "Our DFT code, HSE06 single point (16 atoms, 4×4×4 k-mesh): 47 s on 16 vCPUs (AMD EPYC).", "Our DFT code, r²SCAN DFPT Γ-point phonons, permittivity and Born charges with their ground state (16 atoms, 4×4×4 k-mesh, 4×4×4 k-mesh for the density and further k-points of its own for the field's response): 74 s on 16 vCPUs (AMD EPYC).", "pydefect, finite-size charge corrections, 6 runs: 2 to 3 s each on 4 vCPUs, summing to 16 s.", "Its runs, timed or not, include those on the perfect crystal, and any on an element, but not those behind its hull of competing phases."]}}